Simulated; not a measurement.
{"defect": "P in place of Si", "passivant": "H", "place": "3.2 Å into the 4H-SiC from interface 1, the Si face, (0001), of 4H-SiC under SiO₂", "stack": "SiO₂ on the polar faces of 4H-SiC", "series": ["H beside an impurity on one Si site of 4H-SiC (at Si146) in a stack of SiO₂ on the polar faces of 4H-SiC, by the impurity", "H beside P on the Si site of 4H-SiC in a stack of SiO₂ on the polar faces of 4H-SiC, by its depth at interface 1, the Si face, (0001), of 4H-SiC under SiO₂"], "model": "The clean cell has 282 atoms and is 11.1 × 11.1 Å in the plane. It repeats 15 Å of 4H-SiC and 11 Å of amorphous SiO₂, with no vacuum. In the plane the 4H-SiC has r²SCAN's lattice constant (a = 3.078 Å). The film is one small, fully bonded network of about 2.2 g/cm³, which stands in for the glass. Interface 1 has 11 Si–O bonds to the film, with one C adatom on three Si. Interface 2 has eight C–Si and three C–O bonds to the film. The cell is one of 48 networks that were annealed by switching bonds under a model of springs, with eight H atoms on chosen sorts of site. The learned potential PET-MAD relaxed the lowest, and r²SCAN chose among eight for a low energy, a clean gap, a small field in the channel and a usual density. The cell was aged until 47 anneals and pushes with PET-MAD proposed nothing that r²SCAN put 0.01 eV lower. r²SCAN then relaxed its atoms and its period. A real interface has many local structures, and this is only one.", "method": "Plane-wave PAW DFT in our DFT code, with waves that fade out about a cutoff of 510 eV and end at 561, the one k-point (¼, ¼, ¼) and 0.01 eV of Gaussian smearing. The meta-GGA r²SCAN and the screened hybrid HSE06 each relaxed all the atoms, at a fixed lattice. The learned potential PET-MAD, which knows no charge, relaxed 50 starts of the bare defect and 82 with the passivant, and proposed their forms. Rough neutral single points, and then the relaxed states' orbitals, suggested which charges could be stable with the Fermi level between about -0.2 and 3.4 eV on HSE06's scale below. No charge past ±4 was tried, nor past ±2 in a cell that differs from the clean one only by an O atom or an added H. r²SCAN relaxed the likeliest forms, and any that were built by rule, with the charge +3, +2, +1, 0 or −1 when bare and +2, +1, 0, −1 or −2 with the passivant. In each charge that the bare defect or the passivated one held, it also relaxed any new form among the lowest two that another learned potential found from those forms and 32 or more distortions. For the bare and the passivated defect that search had two rounds, whose starts and forms are counted together, repeats included. The second had more and other distortions, and handed up to twice as many forms to r²SCAN. HSE06 relaxed the lowest of them, and further starts. Each charge's lowest state was then solved again with a free spin and a search for lower electronic states. A charge counts only if it stays at the defect, and its periodic images are removed by this study's own solution of Komsa and Pasquarello's model for layered dielectrics. The single points are only of the charges that HSE06 holds. So small a cell can't show a shallow level. A layer's band edges are calculated apart, in the same functional on a k-mesh, and lined up by the potential at its inner atoms. They are the bulk material's, and lack a thin layer's confinement, though a monolayer's are those of the lone sheet. A crystal's have r²SCAN's shift from spin–orbit coupling, which nothing else has, and a glass's lie in the tails of its bands. No energy has vibrations or temperature.", "known_errors": "Against 10 measured activation energies of H₂'s reaction with dangling bonds and of the H's loss, with zero-point terms, HSE06 was 0.35 eV off on average (16% of their size). That missed our marks, but beat predicting no change between like cases. The others' mean misses were: HISS 0.36 eV (17%), r²SCAN 0.39 eV (18%). At the Si and Ge of a channel, its barriers counted from H₂ in the gas were on average 0.33 eV too low (21%), and its energies to free an H atom 0.48 eV too high (18%). Some of the measured barriers count from H₂ dissolved in the oxide, which could move that first error by 0.1 eV (6%) either way. Those are all in Si, SiGe, SiC or SiO₂, and no other material's, passivant's or step's energy was checked. r²SCAN's anharmonic X–H stretches were on average 2.6% from 12 measured ones, some of them on free surfaces. That failed our check, as it did no better between like cases than predicting no change. Against 10 measured levels of dangling bonds at Si and SiC under SiO₂, HSE06 was 0.58 eV off on average (28% of the gap). That failed our check, as it did no better between like cases than predicting no change. On Si its +1/0 levels were on average 0.31 eV too low (28%), and its 0/−1 levels 0.13 eV too high (12%). On SiC those of a C adatom over a second-layer C, which may not be the measured centre, were 2.01 eV too high (62%). On the hollow site, which was tried afterwards, its +1/0 level was 0.43 eV too low (13%), and its 0/−1 level 0.92 eV too high (28%). Against 46 measured levels of main-group defects in bulk crystals, placed in the middle of such stacks' channels, HSE06 gave a value for 43, and was 0.13 eV off on average (7% of the gap). That missed our marks, but beat predicting no change between like cases. Against 24 measured levels of transition metals placed likewise, HSE06 was 0.18 eV off on average (13% of the gap). That passed our check. Against 9 measured levels in insulators, which are less surely assigned, HSE06 gave a value for 7, and was 0.54 eV off on average (8% of the insulator's calculated gap), mostly too low. That missed our marks, but beat predicting no change between like cases. Against 36 measured valence offsets at insulators, HSE06 was 0.73 eV off on average (36% of their size), mostly too low. That missed our marks, but beat predicting no change between like cases. HSE06's isotropic hyperfine couplings were a median of 22% from 9 measured ones. That missed our marks, but beat predicting no change between like cases. This stack's HSE06 barrier for holes from 4H-SiC into amorphous SiO₂, at its (0001) face, is 0.64 eV (23%) under the median of 4 laboratories' measurements, which span 1.1 eV. This stack's HSE06 barrier for electrons from the valence edge of 4H-SiC into amorphous SiO₂, at its (0001) face, is 0.72 eV (12%) under one laboratory's measurement. A 4×4 k-mesh moved r²SCAN's formation energies of seven defects by up to 0.03 eV (about 1%) in a stack on Si that is 12 Å wide, and a Si vacancy's by 0.18 eV (about 5%) in one of 11 Å. The search for forms had one round unless the method says two, and it can miss a lower one, above all in a glass. After one round, a harder search put some charge over 0.1 eV lower in r²SCAN in 18 of 70 random defects, by 0.55 eV on average (19% of those formation energies) and up to 1.3. After two, a third round did so in 8 of 50 others, by 0.47 eV on average (23% of those formation energies) and up to 1.0. A state with fewer than two unpaired electrons had our DFT code's light search for lower electronic states, and its standard one lowered none of 180 such states. In 139 defects, VASP's r²SCAN levels on the same structures differed by 0.02 eV on average (0.8% of the first layer's HSE06 gap). In 73 cases drawn at random, a wider search from another seed found a passivated form over 0.1 eV lower in r²SCAN for 21, by up to 3.44 eV (74% of its binding energy). In 69 cases, VASP's r²SCAN binding energy on the same structures differed by 0.03 eV on average (0.5%).", "notes": ["In HSE06's charge +2 the passivant isn't bonded to P283, as it is in the rest. A level between the two sorts moves the passivant, which may have a barrier.", "The lone interstitial: In HSE06's charge +1 it brings the new bonds Si87–H283 and C102–H283. In HSE06's charge −1 it brings the new bonds Si76–H283, Si81–H283, Si87–H283 and Si116–H283.", "Bare: In HSE06's charge 0 the unpaired carrier is diffuse, with 63% of its spin near the defect and at most 14% on any atom, and the level +1/0 lies near or past a band edge. So that may be a shallow state which this small cell confines, and whose depth it can't give.", "Bare: At a level outside the gap of 4H-SiC, one of the two charges would in time give its carrier to those bands. It stays at the defect here, since this thin cell's gap is wider or its own atoms hold it."], "conventions": "Edges, levels and orbitals count from each functional's own valence edge of 4H-SiC, where that layer comes nearest to the bare defect, though a lone interstitial inside that layer counts from the edge at its own place. A built-in field makes that edge vary with depth, which moves any energy that changes the charge. A binding energy is what it takes to remove the passivant, and a reaction energy is negative where passivation gives energy off. An energy at an edge or at mid-gap has the Fermi level there in 4H-SiC, and each defect in its lowest held charge. Atoms keep their numbers in the clean stack, added ones follow those, and z runs across the layers. Each near atom is at its periodic image nearest the defect, so a bond may cross the cell's edge. An IAO charge is an atom's charge in our DFT code's intrinsic atomic orbitals.", "band_edges_eV": {"HSE06": {"4H-SiC": {"valence": 0.0, "conduction": 3.13}, "amorphous SiO₂": {"valence": -2.13, "conduction": 5.34}}, "HISS": {"4H-SiC": {"valence": 0.0, "conduction": 3.67}, "amorphous SiO₂": {"valence": -2.51, "conduction": 6.03}}, "TASK": {"4H-SiC": {"valence": 0.0, "conduction": 2.96}, "amorphous SiO₂": {"valence": -1.97, "conduction": 6.53}}, "r²SCAN": {"4H-SiC": {"valence": 0.0, "conduction": 2.6}, "amorphous SiO₂": {"valence": -1.72, "conduction": 4.64}}, "G₀W₀ from HSE06, in the bulk crystal, on HSE06's scale, with no like correction to the defect's levels": {"known_error": "G₀W₀'s edges aren't shown to be better than the hybrids'. It has no vertex terms or vibrations, its gap of Si is 1.41 eV, or 26% over the 1.12 measured at room temperature, and a start from r²SCAN made seven crystals' gaps 6 to 15% narrower.", "4H-SiC": {"valence": -0.68, "conduction": 3.01}}}, "binding_energy_eV": {"against a free H atom": {"with both in charge +1": {"HSE06": 0.01, "HISS": -0.06, "r²SCAN": 0.23}, "with both in charge 0": {"HSE06": 2.09, "HISS": 2.15, "r²SCAN": 2.06}, "at the valence edge": {"HSE06": 1.36, "HISS": 1.64, "r²SCAN": 1.06}, "at mid-gap": {"HSE06": 0.26, "HISS": 0.09, "r²SCAN": 0.44}, "at the conduction edge": {"HSE06": 1.83, "HISS": 1.93, "r²SCAN": 1.74}}, "against interstitial H, as found at one place 7.0 Å into the 4H-SiC": {"at the valence edge, where HSE06 gives that the charge +1": {"HSE06": -0.31, "r²SCAN": -0.29}, "at mid-gap, where HSE06 gives that the charge +1": {"HSE06": 0.15, "r²SCAN": 0.4}, "at the conduction edge, where HSE06 gives that the charge −1": {"HSE06": 0.61, "r²SCAN": 0.58}}}, "reaction_energy_at_mid-gap_eV": {"exchanging atoms with H₂ molecules": {"HSE06": 2.0, "HISS": 2.17, "r²SCAN": 1.9}}, "effect on the gap of 4H-SiC": {"bare, it has the charge +1 across the gap, as a fixed charge or an ionised donor; with the passivant, it has a deep level in the gap": ["HSE06", "HISS", "TASK", "r²SCAN"]}, "lowest_held_charges_as_the_Fermi_level_rises_through_that_gap": {"bare": {"HSE06": ["+1"], "HISS": ["+1"], "TASK": ["+1"], "r²SCAN": ["+1"]}, "passivated": {"HSE06": ["+2", "0"], "HISS": ["+2", "0"], "TASK": ["+2", "+1", "0"], "r²SCAN": ["+2", "+1", "0"]}}, "charge_transition_levels_eV": {"bare": {"+1/0": {"HSE06": 3.4, "HISS": 3.9, "r²SCAN": 2.93}, "0/−1": {"HSE06": 3.44, "HISS": 3.81, "r²SCAN": 3.02}}, "passivated": {"+2/+1, which are never the lowest together in HSE06": {"HSE06": 1.35, "HISS": 1.7, "TASK": 0.88, "r²SCAN": 0.82}, "+2/0": {"HSE06": 1.33, "HISS": 1.69, "TASK": 1.06, "r²SCAN": 0.96}, "+1/0, which are never the lowest together in HSE06": {"HSE06": 1.32, "HISS": 1.68, "TASK": 1.24, "r²SCAN": 1.1}}}, "agreement_of_the_functionals": {"spread_of_the_binding_energy_at_mid-gap": "0.35 eV, or 135% of HSE06's binding energy", "all_give_the_reaction_with_the_elements_one_sign": true}, "bare_at_mid-gap_in_HSE06": [{"charge": "+1", "net_spin_moment_mu_B": 0, "atoms": [{"atom": "P283", "bonds_angstrom": {"C132": 1.814, "C128": 1.821, "C130": 1.821, "C161": 1.862}, "bond_angles_degrees": [108.5, 108.9, 109.3, 109.7, 110.0, 110.4], "iao_charge": 1.26}], "new_bonds_angstrom": {"C128–P283": 1.82, "C130–P283": 1.82, "C132–P283": 1.81, "C161–P283": 1.86}, "largest_move_of_a_host_atom_angstrom": {"within 5 Å": 0.09, "beyond": 0.05}, "included_correction_for_periodic_images_eV": 0.08}], "passivated_in_HSE06": [{"charge": "+2", "net_spin_moment_mu_B": 0, "atoms": [{"atom": "P283", "bonds_angstrom": {"C128": 1.813, "C130": 1.82, "C132": 1.831, "C161": 1.872}, "bond_angles_degrees": [107.1, 108.7, 108.8, 110.6, 110.8, 110.8], "iao_charge": 1.26}, {"atom": "H284", "bonds_angstrom": {"C162": 1.109, "Si147": 1.753}, "bond_angles_degrees": [140.8], "iao_charge": 0.12}, {"atom": "Si147", "bonds_angstrom": {"H284": 1.753, "C125": 1.809, "C131": 1.815, "C132": 1.846}, "bond_angles_degrees": [81.6, 96.5, 108.1, 117.2, 119.1, 120.8], "iao_charge": 1.15, "iao_charge_in_the_clean_stack": 1.05}, {"atom": "C162", "bonds_angstrom": {"H284": 1.109, "Si167": 1.891, "Si169": 1.899, "Si174": 1.914}, "bond_angles_degrees": [85.8, 97.9, 113.8, 116.3, 117.8, 120.9], "iao_charge": -0.94, "iao_charge_in_the_clean_stack": -1.08}], "new_bonds_angstrom": {"C128–P283": 1.81, "C130–P283": 1.82, "C132–P283": 1.83, "Si147–H284": 1.75, "C161–P283": 1.87, "C162–H284": 1.11}, "broken_bonds_angstrom": {"Si147–C162": 2.7}, "largest_move_of_a_host_atom_angstrom": {"within 5 Å": 0.5, "beyond": 0.12}, "included_correction_for_periodic_images_eV": 0.3}, {"charge": "+1", "net_spin_moment_mu_B": 1, "atoms": [{"atom": "P283", "bonds_angstrom": {"H284": 1.721, "C130": 1.78, "C128": 1.78, "C132": 1.784}, "bond_angles_degrees": [96.0, 103.9, 104.2, 116.0, 116.3, 116.4], "iao_charge": 1.02}, {"atom": "H284", "bonds_angstrom": {"C161": 1.141, "P283": 1.721}, "bond_angles_degrees": [170.2], "iao_charge": 0.12}], "new_bonds_angstrom": {"C128–P283": 1.78, "C130–P283": 1.78, "C132–P283": 1.78, "C161–H284": 1.14, "P283–H284": 1.72}, "largest_move_of_a_host_atom_angstrom": {"within 5 Å": 0.55, "beyond": 0.2}, "hirshfeld_spins": {"P283": 0.37, "C161": 0.19}, "hyperfine_couplings_MHz": [{"atom": "P283", "isotope": "P-31", "isotropic": 790.5, "principal_values": [576.0, 576.3, 1219.1]}, {"atom": "C161", "isotope": "C-13", "isotropic": 61.1, "principal_values": [34.6, 34.8, 113.8]}, {"atom": "H284", "isotope": "H-1", "isotropic": -61.0, "principal_values": [-103.3, -102.4, 22.8]}, {"atom": "C128", "isotope": "C-13", "isotropic": 8.3, "principal_values": [3.6, 3.8, 17.4]}], "localised_orbitals": [{"eV": 0.3, "spin": "up", "filling": 1.0, "share_on_the_near_atoms": 0.81, "largest_shares": {"P283": 0.24, "C161": 0.14, "H284": 0.13, "C128": 0.06}}, {"eV": 2.01, "spin": "down", "filling": 0.0, "share_on_the_near_atoms": 0.82, "largest_shares": {"P283": 0.28, "C161": 0.14, "H284": 0.13, "C128": 0.05}}], "included_correction_for_periodic_images_eV": 0.08}, {"charge": "0", "net_spin_moment_mu_B": 0, "atoms": [{"atom": "P283", "bonds_angstrom": {"H284": 1.652, "C132": 1.832, "C130": 1.84, "C161": 1.873, "C128": 1.935}, "iao_charge": 1.23}, {"atom": "H284", "bonds_angstrom": {"P283": 1.652, "Si177": 1.812}, "bond_angles_degrees": [114.2], "iao_charge": -0.3}], "new_bonds_angstrom": {"C128–P283": 1.94, "C130–P283": 1.84, "C132–P283": 1.83, "C161–P283": 1.87, "Si177–H284": 1.81, "P283–H284": 1.65}, "largest_move_of_a_host_atom_angstrom": {"within 5 Å": 0.1, "beyond": 0.04}, "localised_orbitals": [{"eV": 0.05, "spin": "both", "filling": 1.0, "share_on_the_near_atoms": 0.71, "largest_shares": {"H284": 0.25, "C130": 0.05, "C132": 0.05, "C161": 0.05}}], "included_correction_for_periodic_images_eV": 0.0, "near_atoms_angstrom": {"H284": [0.75, 0.21, 0.28], "P283": [-0.75, -0.21, -0.28], "C132": [-0.51, 1.46, -0.98], "C130": [0.35, -1.49, -1.03], "C161": [-0.91, -0.26, 1.59], "Si177": [0.89, 0.22, 2.09], "Si149": [1.24, 1.94, -0.34], "Si148": [2.08, -0.98, -0.39], "C128": [-2.5, -0.71, -0.94], "C164": [1.24, 2.01, 1.55], "C163": [2.14, -1.08, 1.5], "C135": [2.54, 0.74, -1.02], "Si173": [-1.25, -2.03, 2.12], "Si147": [-1.78, 2.7, -0.31], "Si143": [-0.02, -3.23, -0.41], "Si117": [-0.48, 1.48, -2.89], "Si115": [0.37, -1.48, -2.93], "Si174": [-2.25, 0.91, 2.24], "Si140": [-3.0, -2.45, -0.34]}}], "hydrogen's_vibrations_in_r²SCAN": {"charge": "0", "harmonic_modes_of_its_H_with_all_other_atoms_held_per_cm": [1405, 1444, 1474], "their_zero_point_energy_eV": {"H": 0.268, "D": 0.19}}, "higher_forms_with_the_passivant": {"charge +2": {"r²SCAN": [{"eV_higher": 0.12, "net_spin_moment_mu_B": 0, "new_bonds_angstrom": {"C128–P283": 1.82, "C130–P283": 1.79, "C132–P283": 1.81, "C161–P283": 1.85, "C161–H284": 1.09, "Si174–H284": 1.74}, "broken_bonds_angstrom": {"C161–Si174": 2.75}}, {"eV_higher": 0.38, "net_spin_moment_mu_B": 0, "new_bonds_angstrom": {"C128–P283": 1.8, "C130–P283": 1.82, "C132–P283": 1.81, "C161–P283": 1.87, "C161–H284": 1.11, "Si177–H284": 1.71}, "broken_bonds_angstrom": {"C161–Si177": 2.46}}, {"eV_higher": 0.46, "net_spin_moment_mu_B": 0, "new_bonds_angstrom": {"C128–P283": 1.74, "C130–P283": 1.74, "C132–P283": 1.74, "C161–H284": 1.13, "P283–H284": 1.73}}]}, "charge +1": {"r²SCAN": [{"eV_higher": 0.67, "net_spin_moment_mu_B": 1, "new_bonds_angstrom": {"C128–P283": 1.79, "C130–P283": 1.79, "C132–H284": 1.1, "C161–P283": 1.82, "P283–H284": 1.7}}, {"eV_higher": 0.94, "net_spin_moment_mu_B": 1, "new_bonds_angstrom": {"C128–P283": 1.83, "C130–P283": 1.84, "C132–P283": 1.83, "C161–P283": 1.89, "Si177–H284": 1.84}}, {"eV_higher": 1.1, "net_spin_moment_mu_B": 1, "new_bonds_angstrom": {"C128–P283": 1.82, "C130–P283": 1.83, "C132–P283": 1.83, "Si147–H284": 1.7, "C161–P283": 1.89, "C162–H284": 1.17}, "broken_bonds_angstrom": {"Si147–C162": 2.87}}]}, "charge 0": {"r²SCAN": [{"eV_higher": 0.21, "net_spin_moment_mu_B": 0, "new_bonds_angstrom": {"C128–P283": 1.83, "C130–P283": 1.83, "C132–P283": 1.84, "C161–H284": 1.13}}, {"eV_higher": 0.48, "net_spin_moment_mu_B": 0, "new_bonds_angstrom": {"C128–P283": 1.83, "C130–P283": 1.82, "C132–H284": 1.08, "C161–P283": 1.86}}, {"eV_higher": 2.2, "net_spin_moment_mu_B": 0, "new_bonds_angstrom": {"C128–P283": 1.82, "C130–P283": 1.81, "C132–P283": 1.81, "C161–P283": 1.83, "C161–H284": 1.09}, "broken_bonds_angstrom": {"C161–Si174": 3.08}}]}}, "charges_tried_and_not_held_with_the_passivant": {"r²SCAN": {"−1": "an electron lay in the stack's own empty states, wholly or in part"}}, "run_times": ["r²SCAN relaxation in our DFT code, 19 runs (282 to 283 atoms): 48 to 201 s each on 16 vCPUs (AMD EPYC).", "search of the defect's forms with the learned potential PET-MAD, 6 runs (282 to 283 atoms): 327 to 1,090 s each on 16 vCPUs (AMD EPYC).", "r²SCAN single point with a search for lower states in our DFT code, 4 runs (282 to 283 atoms): 88 to 113 s each on 16 vCPUs (AMD EPYC).", "r²SCAN rough single points on the proposed forms in our DFT code, 17 runs (282 to 283 atoms): 18 to 120 s each on 16 vCPUs (AMD EPYC, AMD EPYC 9755, Intel Xeon).", "r²SCAN relaxation in our DFT code, 37 runs (282 to 283 atoms): 11 to 22 s each on one H100.", "relaxations with a learned potential, and not DFT, 18 runs (282 to 283 atoms): 3 to 19 s each on one shared H100.", "r²SCAN single point with a search for lower states in our DFT code, 6 runs (282 to 283 atoms): 11 to 15 s each on one H100.", "HSE06 relaxation in our DFT code, 6 runs (282 to 283 atoms): 197 to 437 s each on 16 vCPUs (AMD EPYC).", "HSE06 single point with a search for lower states in our DFT code, 4 runs (282 to 283 atoms): 28 to 41 s each on one H200.", "HSE06 relaxation in our DFT code, 7 runs (282 to 283 atoms): 14 to 26 s each on one H100.", "HSE06 single point with a search for lower states in our DFT code, 6 runs (282 to 283 atoms): 31 to 41 s each on one H100.", "HISS single point with a search for lower states in our DFT code, 6 runs (282 to 283 atoms): 48 to 59 s each on one H100.", "HISS single point with a search for lower states in our DFT code (282 atoms): 53 s on one H200.", "TASK single point with a search for lower states in our DFT code, 6 runs (282 to 283 atoms): 11 to 18 s each on one H100.", "TASK single point with a search for lower states in our DFT code (282 atoms): 84 s on 16 vCPUs (AMD EPYC).", "r²SCAN displacements of hydrogen in our DFT code (283 atoms): 211 s on 16 vCPUs (AMD EPYC 9755)."]}